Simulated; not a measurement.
{"material": "I4/mcm CuAl₂(110) on Im-3m W(110)", "family": "joints between two conductors", "design": {"substrate": "W", "film": "CuAl2", "fit": 1}, "method": "One abrupt interface between two stoichiometric slabs in vacuum, at 0 K, with the film strained to the substrate. Indices are on the axes of each space group's standard setting. Each crystal was relaxed beforehand in r²SCAN+rVV10 in VASP. The learned potential PET-MAD ranked its faces and endings, and with D3 chose the arrangement, and but for magnetic metals and some other magnets set the film's thinning and inner displacements and each slab's far face, which DFT holds as they are. r²SCAN+rVV10 in our DFT code (PAW, 480 eV, dipole correction) relaxed up to 6 Å on each side of the interface, and the same atoms of each slab alone, for up to three pairs of endings. The values are those of the pair with the highest work of separation less the cost of its two cuts, which is the potential's less what the bare slabs gain in DFT.", "check_against_measurements": {"summary": "The works were compared with published values for 30 pairs. The 6 pairs of solid elements, whose values rest on estimated surface energies, were 0.27 J/m² off (root mean square), but the 24 of a metal on a carbide, nitride or boride, mostly measured as liquid drops and then raised by 28% (the median by which the solid metals' calculated surface energies exceed their liquids' measured surface tensions), were 1.3 J/m² too high on average, and their differences hardly beat predicting none (1.15 against 1.26 J/m²). The work functions of 41 faces, nearly all of elements, were 0.31 eV off, and 0.11 eV too low on average. Works between other compounds, and the distance, are unchecked. About a fifth of the library was added after this comparison: most of its magnets, ordered alloys and semimetals, every crystal of over 24 atoms, and those with Pr, Nd or a noble gas.", "properties": {"work of separation": {"bar": "missed, with an error in a change of 1.18 J/m², against a bar of 0.45 and 1.44 for predicting no change", "least_change_taken_as_resolved": "1.45 J/m²"}, "contact potential": {"bar": "missed, with an error in a change of 0.41 eV, against a bar of 0.30 and 0.82 for predicting no change", "least_change_taken_as_resolved": "0.45 eV"}}}, "warnings": ["Nothing tests how far the two crystals would react in time, or whether this interface could be grown. Other faces, endings or oxygen contents can give very different values."], "caution": "Some of these results are doubtful; see the notes after them.", "substrate": {"formula": "W", "space_group": "Im-3m", "lattice_lengths_A": [3.159, 3.159, 3.159], "face": "(110)", "cells_in_the_ending": 1, "outer_planes_before_relaxing": "W, W at 2.2 Å", "bare_work_function_eV": 4.98}, "film": {"formula": "CuAl2", "space_group": "I4/mcm", "lattice_lengths_A": [5.99, 5.99, 4.791], "face": "(110)", "cells_in_the_ending": 1, "outer_planes_before_relaxing": "Al₂, Al at 1.3 Å, Cu₂ at 2.1 Å, Al at 2.9 Å", "on_the_relaxed_bare_face": "each element's outermost atom lies at a depth of 0.0 Å for Al and 2.2 Å for Cu", "note": "The lattice lengths are the unstrained crystal's, and the bare levels the strained film's.", "bare_work_function_eV": 4.46}, "fit": "4 cells of CuAl₂(110) on 11 of W(110), with [1-13] along [1-15], in 77.6 Å² and 138 atoms; the film is strained by +0.1% and −4.5% in the plane and +1.6% along its normal", "values": {"work_of_separation_J_per_m2": 4.17, "shortest_distance_across_A": 2.61, "contact_potential_eV": -0.52}, "standard_errors": {}, "definitions": {"work_of_separation_J_per_m2": "The energy to part the interface into two relaxed slabs, with the film still strained.", "shortest_distance_across_A": "The shortest distance between an atom of the substrate and one of the film.", "contact_potential_eV": "The film's work function less the substrate's, on the bare faces that join."}, "search": ["the learned potential PET-MAD, with D3's dispersion, relaxed 32 placings of 2 pairs of endings, and has a work of separation of 4.37 J/m² for this one", "CuAl₂ ends, before relaxing and in one cell of its face, in Al₂, Al at 1.3 Å, Cu₂ at 2.1 Å, Al at 2.9 Å"], "other_endings": ["in the same DFT with CuAl₂ ending in Al, Cu₂ at 0.8 Å, Al at 1.5 Å, Al₂ at 2.9 Å, which ranks 0.69 J/m² behind: contact potential −0.63 eV and work of separation 3.50 J/m², with a bare work function of 4.36 eV for CuAl₂ and Al–W nearest across (its joined cell's furthest atom, of Al, moved 0.50 Å)"], "bonding": "shortest distance across 2.61 Å (Al–W, the film's atom first); contacts within 1.17 times their covalent radii and 0.7 Å of both atoms' shortest: Al–W 46.4 per nm² at 2.61–3.31 Å", "structure": {"cell_A": [[-2.736, -7.738, 0.0], [9.119, -2.579, 0.0], [0.0, 0.0, 38.4]], "symbols": "W W W W W W W W W W W W W W W W W W W W W W W W W W W W W W W W W W W W W W W W W W W W W W W W W W W W W W W W W W W W W W W W W W Al Cu Cu Al Al Al Al Cu Cu Al Al Al Al Cu Cu Al Al Al Al Cu Cu Al Al Al Al Cu Cu Al Al Al Al Cu Cu Al Al Al Al Cu Cu Al Al Al Al Cu Cu Al Al Al Al Cu Cu Al Al Al Al Cu Cu Al Al Al Al Cu Cu Al Al Al Al Cu Cu Al Al Al", "substrate_atoms": 66, "positions_from_the_learned_potential_A": [[0.91, -6.45, 7.04], [0.0, -7.74, 9.19], [0.91, -6.45, 11.41], [-0.0, -7.74, 13.65], [0.91, -6.45, 15.89], [0.02, -7.73, 18.14], [0.0, -3.87, 7.04], [-0.91, -5.16, 9.19], [0.0, -3.87, 11.41], [-0.91, -5.16, 13.65], [-0.01, -3.87, 15.89], [-0.93, -5.18, 18.13], [3.65, -6.45, 7.04], [2.74, -7.74, 9.19], [3.65, -6.45, 11.41], [2.74, -7.74, 13.65], [3.65, -6.45, 15.86], [2.75, -7.72, 18.09], [2.74, -3.87, 7.04], [1.82, -5.16, 9.19], [2.74, -3.87, 11.41], [1.82, -5.16, 13.65], [2.73, -3.86, 15.86], [1.84, -5.13, 18.09], [1.82, -1.29, 7.04], [0.91, -2.58, 9.19], [1.82, -1.29, 11.41], [0.91, -2.58, 13.65], [1.82, -1.28, 15.88], [0.93, -2.56, 18.09], [-1.82, -6.45, 7.04], [-2.73, -7.74, 9.19], [-1.82, -6.45, 11.41], [-2.73, -7.74, 13.65], [-1.82, -6.45, 15.89], [0.02, -0.01, 18.13], [6.38, -6.45, 7.04], [5.47, -7.74, 9.19], [6.38, -6.45, 11.41], [5.47, -7.74, 13.65], [6.39, -6.45, 15.88], [5.48, -7.74, 18.1], [5.47, -3.87, 7.04], [4.56, -5.16, 9.19], [5.47, -3.87, 11.41], [4.56, -5.16, 13.64], [5.48, -3.87, 15.87], [4.54, -5.15, 18.04], [1.82, -9.02, 7.04], [3.65, -2.58, 9.19], [4.56, -1.29, 11.41], [3.65, -2.58, 13.65], [1.82, -9.02, 15.87], [3.64, -2.56, 18.07], [8.21, -3.87, 7.04], [7.3, -5.16, 9.19], [8.21, -3.87, 11.41], [7.3, -5.16, 13.65], [8.21, -3.87, 15.88], [7.27, -5.2, 18.13], [4.56, -9.02, 7.04], [6.38, -2.58, 9.19], [4.56, -9.03, 11.41], [6.39, -2.58, 13.65], [4.57, -9.03, 15.88], [6.37, -2.6, 18.08], [2.93, -8.09, 31.36], [0.65, -7.44, 30.81], [3.84, -1.96, 30.86], [2.48, -5.83, 30.07], [1.63, -8.42, 28.71], [4.23, -7.75, 28.7], [2.47, -5.82, 27.37], [3.84, -1.96, 26.57], [0.65, -7.44, 26.58], [2.93, -8.08, 25.77], [1.14, -6.18, 24.4], [3.77, -5.51, 24.43], [2.74, -7.58, 22.64], [0.25, -7.57, 22.15], [3.73, -1.98, 22.33], [1.33, -6.53, 20.26], [2.09, -1.53, 20.36], [4.8, -1.45, 20.14], [-1.63, -6.8, 31.36], [5.21, -8.73, 30.81], [8.4, -3.25, 30.86], [7.04, -7.12, 30.07], [6.19, -9.71, 28.71], [-0.33, -6.46, 28.7], [7.03, -7.11, 27.37], [8.4, -3.24, 26.57], [5.21, -8.73, 26.58], [-1.63, -6.79, 25.77], [5.79, -7.4, 24.51], [-0.73, -4.19, 24.42], [-1.73, -6.64, 23.2], [5.11, -8.63, 22.48], [8.48, -3.15, 22.38], [6.77, -6.73, 20.48], [4.89, -9.31, 20.17], [-1.44, -6.7, 20.36], [6.58, -4.86, 31.36], [4.3, -4.22, 30.81], [4.76, -6.47, 30.86], [6.12, -2.61, 30.07], [5.28, -5.2, 28.71], [7.88, -4.53, 28.7], [6.12, -2.6, 27.37], [4.75, -6.47, 26.57], [4.3, -4.21, 26.58], [6.58, -4.86, 25.77], [4.78, -2.93, 24.5], [7.42, -2.29, 24.53], [6.74, -4.94, 23.06], [4.39, -4.2, 22.35], [4.97, -6.4, 22.36], [6.1, -2.47, 22.23], [4.01, -6.67, 20.19], [5.74, -4.2, 20.2], [2.02, -3.57, 31.36], [-0.26, -2.93, 30.81], [0.2, -5.19, 30.86], [1.56, -1.32, 30.07], [0.72, -3.91, 28.71], [3.32, -3.24, 28.7], [1.56, -1.31, 27.37], [0.19, -5.18, 26.57], [-0.26, -2.92, 26.58], [2.02, -3.57, 25.77], [0.29, -1.64, 24.44], [2.83, -0.98, 24.43], [2.05, -3.73, 23.03], [-0.13, -2.88, 22.29], [0.12, -5.24, 22.29], [8.46, -4.15, 20.2], [0.36, -4.04, 20.18], [3.08, -4.06, 20.23]], "relaxed_positions_A": [[0.91, -6.45, 7.04], [0.0, -7.74, 9.19], [0.91, -6.45, 11.41], [0.0, -7.73, 13.65], [0.91, -6.44, 15.89], [0.04, -7.73, 18.13], [0.0, -3.87, 7.04], [-0.91, -5.16, 9.19], [0.0, -3.87, 11.41], [-0.91, -5.16, 13.66], [0.0, -3.86, 15.89], [-0.9, -5.17, 18.13], [3.65, -6.45, 7.04], [2.74, -7.74, 9.19], [3.65, -6.45, 11.41], [2.74, -7.74, 13.65], [3.65, -6.45, 15.87], [2.77, -7.73, 18.09], [2.74, -3.87, 7.04], [1.82, -5.16, 9.19], [2.74, -3.87, 11.41], [1.82, -5.16, 13.65], [2.74, -3.86, 15.86], [1.85, -5.13, 18.1], [1.82, -1.29, 7.04], [0.91, -2.58, 9.19], [1.82, -1.29, 11.41], [0.91, -2.58, 13.65], [1.83, -1.28, 15.88], [0.94, -2.56, 18.11], [-1.82, -6.45, 7.04], [-2.73, -7.74, 9.19], [-1.82, -6.45, 11.41], [-2.73, -7.74, 13.66], [-1.81, -6.44, 15.9], [0.03, 0.0, 18.15], [6.38, -6.45, 7.04], [5.47, -7.74, 9.19], [6.38, -6.45, 11.41], [5.48, -7.74, 13.65], [6.39, -6.45, 15.88], [5.49, -7.73, 18.12], [5.47, -3.87, 7.04], [4.56, -5.16, 9.19], [5.47, -3.87, 11.41], [4.57, -5.16, 13.65], [5.49, -3.86, 15.87], [4.56, -5.15, 18.05], [1.82, -9.02, 7.04], [3.65, -2.58, 9.19], [4.56, -1.29, 11.41], [3.65, -2.58, 13.65], [1.83, -9.02, 15.87], [3.67, -2.56, 18.07], [8.21, -3.87, 7.04], [7.3, -5.16, 9.19], [8.21, -3.87, 11.41], [7.3, -5.16, 13.65], [8.22, -3.87, 15.89], [7.3, -5.19, 18.13], [4.56, -9.02, 7.04], [6.38, -2.58, 9.19], [4.56, -9.03, 11.41], [6.39, -2.58, 13.65], [4.58, -9.03, 15.89], [6.4, -2.59, 18.1], [2.89, -8.13, 31.42], [0.61, -7.48, 30.86], [3.8, -2.0, 30.91], [2.44, -5.87, 30.12], [1.59, -8.46, 28.76], [4.19, -7.79, 28.76], [2.43, -5.86, 27.42], [3.8, -2.0, 26.62], [0.61, -7.48, 26.64], [2.89, -8.12, 25.82], [1.09, -6.2, 24.43], [3.75, -5.55, 24.46], [2.72, -7.57, 22.61], [0.26, -7.58, 22.17], [3.64, -2.03, 22.3], [1.29, -6.52, 20.25], [2.06, -1.48, 20.34], [4.76, -1.42, 20.15], [-1.67, -6.84, 31.42], [5.17, -8.77, 30.86], [8.36, -3.29, 30.91], [6.99, -7.16, 30.12], [6.15, -9.75, 28.76], [-0.37, -6.5, 28.76], [6.99, -7.15, 27.42], [8.36, -3.28, 26.62], [5.17, -8.77, 26.64], [-1.67, -6.83, 25.82], [5.75, -7.43, 24.56], [-0.75, -4.24, 24.46], [-1.76, -6.7, 23.2], [5.06, -8.68, 22.55], [8.41, -3.19, 22.42], [6.72, -6.69, 20.46], [4.89, -9.24, 20.21], [-1.44, -6.65, 20.37], [6.54, -4.9, 31.42], [4.26, -4.26, 30.86], [4.72, -6.52, 30.91], [6.08, -2.65, 30.12], [5.24, -5.24, 28.76], [7.83, -4.57, 28.76], [6.08, -2.64, 27.42], [4.71, -6.51, 26.62], [4.26, -4.25, 26.64], [6.54, -4.9, 25.82], [4.7, -2.95, 24.52], [7.36, -2.35, 24.58], [6.67, -4.95, 23.1], [4.32, -4.25, 22.35], [4.95, -6.44, 22.38], [6.05, -2.49, 22.21], [3.98, -6.6, 20.19], [5.69, -4.16, 20.18], [1.98, -3.61, 31.42], [-0.3, -2.97, 30.86], [0.16, -5.23, 30.91], [1.52, -1.36, 30.12], [0.68, -3.95, 28.76], [3.28, -3.28, 28.76], [1.52, -1.35, 27.42], [0.15, -5.22, 26.62], [-0.3, -2.96, 26.64], [1.98, -3.61, 25.82], [0.23, -1.67, 24.48], [2.81, -1.02, 24.46], [1.97, -3.75, 23.05], [-0.23, -2.91, 22.32], [0.05, -5.26, 22.27], [8.44, -4.12, 20.23], [0.31, -4.02, 20.2], [3.03, -3.99, 20.23]], "largest_force_eV_per_A": 0.059}, "notes_on_the_results": {"warnings": ["The joined cell has rearranged, moving an atom of Al in CuAl₂ by 2.6 Å, and another search could end elsewhere."]}, "run_times": ["structure search with the learned potential PET-MAD and D3 (138 atoms): 244 s on 16 vCPUs (Intel Xeon).", "r²SCAN+rVV10 relaxation of a slab in our DFT code, 5 runs (66 to 138 atoms): 52 to 381 s each on 16 vCPUs (AMD EPYC, Intel Xeon).", "r²SCAN+rVV10 single point of a slab in our DFT code, 5 runs (66 to 138 atoms): 63 to 423 s each on 16 vCPUs (AMD EPYC, Intel Xeon)."]}